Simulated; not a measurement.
{"formula": "GeO2", "space_group": "P2_1/c", "property": "orbital make-up of the electronic states", "method": {"name": "r²SCAN, with Löwdin's projections of the states", "program": "our DFT code", "known_error": "In our tests on 61 crystals, our DFT code and VASP agreed within 0.05 eV on a centre and 1 point on a share nine times in ten, but another choice of orbitals often changes a share by 10 to 60% of itself, and typically moves a centre by 0.1 eV, or by 0.3 for an early metal's d and 0.7 for a metal's p."}, "notes": ["Our DFT code projects the states on free atoms' orbitals, made orthogonal by Löwdin's method, and our own script averages over energy, so counts and shares are approximate.", "A shell's centre is the mean energy of the middle 80% of its filled states, over all its element's atoms, and its marks are the means around their 10% and 90% points. Its count includes its share of the bonds, so a formally empty shell has one too.", "What a shell has below the lowest energy that is counted, as in the 2s bands of N, O and F, is left out, so its count can be short.", "Energies are from the valence-band top, and states are counted down to −12 eV, or −17 for Ge 4s. A shell may have gaps between its marks, so its centre is a mean and needn't be a level. Weight in a distant band can pull a mark far out, and the centre too.", "The shares of the highest filled and the lowest empty state are means over any states that are degenerate with them. Those within 0.3 eV can differ, since a flatter band nearby can outweigh that state.", "The rest of the states lies in shells that aren't named, such as most elements' outer s, or in no orbital, as between the atoms.", "The remaining notes are on the crystal's structure and ground state.", "The gap in r²SCAN is typically 20 to 30% too narrow, by our tests."], "values": {"filled_shells": {"Ge 4s": {"electrons_per_atom": 0.6, "centre_eV": -8.13, "lower_mark_eV": -9.4, "upper_mark_eV": -5.1}, "Ge 4p": {"electrons_per_atom": 1.0, "centre_eV": -4.91, "lower_mark_eV": -7.3, "upper_mark_eV": -2.7}, "O 2p": {"electrons_per_atom": 5.0, "centre_eV": -2.98, "lower_mark_eV": -7.2, "upper_mark_eV": -0.5}}, "shares_within_0.3_eV_of_the_valence_band_top_percent": {"O 2p": 98, "the rest": 1}, "shares_within_0.3_eV_of_the_conduction_band_bottom_percent": {"Ge 4s": 58, "O 2p": 8, "Ge 4p": 1, "the rest": 33}, "shares_of_the_highest_filled_state_percent": {"O 2p": 99, "the rest": 1}, "shares_of_the_lowest_empty_state_percent": {"Ge 4s": 61, "O 2p": 4, "the rest": 35}}, "structure": {"cell": {"a": 7.348, "b": 4.32, "c": 5.321, "beta": 101.96}, "sites": [["Ge", "2a", 0, 0, 0], ["Ge", "4e", 0.3347, 0.0033, 0.7943], ["O", "4e", 0.1111, 0.7157, 0.2648], ["O", "4e", 0.2221, 0.2291, 0.0345], ["O", "4e", 0.4463, 0.7332, 0.5972]], "relaxed_in": "r²SCAN", "starting_structure": "a calculated one from the Open Quantum Materials Database"}, "ground_state": {"method": "r²SCAN", "program": "our DFT code", "energy_above_hull_meV_per_atom": 29, "magnetic_order": "none"}, "notes_on_the_results": {"notes": ["The remaining notes are on the crystal's structure and ground state.", "The crystal lies 29 meV per atom above another structure of this formula, one from the Materials Project in space group P4_2/mnm."]}, "run_times": {"this_property": ["Our DFT code, r²SCAN single point with density of states (18 atoms, 120 k-points, 1,144-point k-mesh for the density of states): 26 s on 16 vCPUs (AMD EPYC)."]}}